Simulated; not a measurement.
{"formula": "Cr5SnS8", "space_group": "Cm", "property": "electric field gradients and quadrupole couplings", "method": {"name": "r²SCAN", "program": "dft", "known_error": "In our tests on 74 crystals, none a known magnet or with a U, 83 quadrupole couplings lay typically 10% from the measured ones, but small ones can be far off, and in four salts with nearly degenerate d orbitals Fe's Mössbauer splittings were mostly 1.6 to 3 times too large."}, "notes": ["The gradients are for atoms at rest. Vzz is the tensor's principal value of largest size. A coupling is the size of eQVzz/h, for the isotope's tabulated quadrupole moment Q (Stone, IAEA, INDC(NDS)-0833, 2021). A site's number counts its element's sites in the structure's order.", "Spin–orbit coupling is left out, which can move the gradients at and beside Sn. In our tests it moved some heavy elements' by next to nothing, and Bi's in Bi₂Se₃ by over half.", "The gradients are those of the magnetic state, whose order, uneven filling of the orbitals or slight distortion can give a site a gradient or an asymmetry that the structure's symmetry forbids. Where it makes a site's atoms differ, the largest is given. An NQR line leaves out the hyperfine field of that order, which would split it.", "The remaining notes are on the crystal's structure and ground state.", "Without a U, r²SCAN can turn an insulating sulfide or selenide with moments into a metal, as r²SCAN did GaV₄S₈ in our tests, though most such metals had no gap in HSE06 either.", "r²SCAN can give a metal moments that are too large, or that the real one lacks, and can choose the wrong order.", "r²SCAN's large moments on Cr made several metals' volumes over 5% too large in our tests."], "caution": "Some of these results are doubtful; see the notes after them.", "structure": {"cell": {"a": 18.052, "b": 3.441, "c": 8.627, "beta": 103.57}, "sites": [["Cr", "2a", 0, 0, 0], ["Cr", "2a", 0.0446, 0, 0.3518], ["Cr", "2a", 0.3469, 0, 0.021], ["Cr", "2a", 0.635, 0, 0.6857], ["Cr", "2a", 0.6843, 0, 0.0437], ["Sn", "2a", 0.8113, 0, 0.5737], ["S", "2a", 0.1044, 0, 0.8625], ["S", "2a", 0.1701, 0, 0.5238], ["S", "2a", 0.2568, 0, 0.1879], ["S", "2a", 0.4308, 0, 0.8433], ["S", "2a", 0.5138, 0, 0.5101], ["S", "2a", 0.5788, 0, 0.1702], ["S", "2a", 0.7713, 0, 0.8582], ["S", "2a", 0.9175, 0, 0.1778]], "relaxed_in": "r²SCAN", "starting_structure": "a calculated one from the Alexandria database"}, "values": {"sites": {"Cr1": {"Vzz_1e21_V_per_m2": 0.13, "asymmetry": 0.21, "isotope": "53Cr", "quadrupole_coupling_size_MHz": 0.462, "highest_NQR_line_MHz": 0.233}, "Cr2": {"Vzz_1e21_V_per_m2": -0.91, "asymmetry": 0.21, "isotope": "53Cr", "quadrupole_coupling_size_MHz": 3.3, "highest_NQR_line_MHz": 1.66}, "Cr3": {"Vzz_1e21_V_per_m2": -1.76, "asymmetry": 0.42, "isotope": "53Cr", "quadrupole_coupling_size_MHz": 6.38, "highest_NQR_line_MHz": 3.28}, "Cr4": {"Vzz_1e21_V_per_m2": -1.41, "asymmetry": 0.0, "isotope": "53Cr", "quadrupole_coupling_size_MHz": 5.1, "highest_NQR_line_MHz": 2.55}, "Cr5": {"Vzz_1e21_V_per_m2": 1.09, "asymmetry": 0.96, "isotope": "53Cr", "quadrupole_coupling_size_MHz": 3.96, "highest_NQR_line_MHz": 2.26}, "Sn": {"Vzz_1e21_V_per_m2": -22.7, "asymmetry": 0.71}, "S1": {"Vzz_1e21_V_per_m2": -2.54, "asymmetry": 0.11, "Vzz_axis": "at 88° to its shortest bond (to Cr)", "isotope": "33S", "quadrupole_coupling_size_MHz": 4.26, "highest_NQR_line_MHz": 2.13}, "S2": {"Vzz_1e21_V_per_m2": -3.36, "asymmetry": 0.51, "Vzz_axis": "along c", "isotope": "33S", "quadrupole_coupling_size_MHz": 5.64, "highest_NQR_line_MHz": 2.94}, "S3": {"Vzz_1e21_V_per_m2": -2.03, "asymmetry": 0.56, "Vzz_axis": "at 58° to its shortest bond (to Cr)", "isotope": "33S", "quadrupole_coupling_size_MHz": 3.41, "highest_NQR_line_MHz": 1.79}, "S4": {"Vzz_1e21_V_per_m2": -2.72, "asymmetry": 0.17, "Vzz_axis": "towards a neighbouring Cr", "isotope": "33S", "quadrupole_coupling_size_MHz": 4.56, "highest_NQR_line_MHz": 2.29}, "S5": {"Vzz_1e21_V_per_m2": -2.81, "asymmetry": 0.26, "Vzz_axis": "at 58° to its shortest bond (to Cr)", "isotope": "33S", "quadrupole_coupling_size_MHz": 4.71, "highest_NQR_line_MHz": 2.38}, "S6": {"Vzz_1e21_V_per_m2": -1.55, "asymmetry": 0.11, "Vzz_axis": "at 68° to its shortest bond (to Cr)", "isotope": "33S", "quadrupole_coupling_size_MHz": 2.6, "highest_NQR_line_MHz": 1.3}, "S7": {"Vzz_1e21_V_per_m2": -4.43, "asymmetry": 0.66, "Vzz_axis": "along b", "isotope": "33S", "quadrupole_coupling_size_MHz": 7.43, "highest_NQR_line_MHz": 3.98}, "S8": {"Vzz_1e21_V_per_m2": 2.68, "asymmetry": 0.14, "Vzz_axis": "towards a neighbouring Cr", "isotope": "33S", "quadrupole_coupling_size_MHz": 4.49, "highest_NQR_line_MHz": 2.25}}}, "ground_state": {"method": "r²SCAN", "program": "dft", "energy_above_hull_meV_per_atom": 53, "magnetic_order": "antiferromagnetic", "kind_of_order_is_decided_in_this_method": false}, "notes_on_the_results": {"notes": ["By Löwdin's projections, S2's p orbital along the axis of Vzz holds 1.61 electrons, and the two across it 1.52 each on average; S5's p orbital along the axis of Vzz holds 1.60 electrons, and the two across it 1.50 each on average; S7's p orbital along the axis of Vzz holds 1.64 electrons, and the two across it 1.55 each on average. These counts move charge from anions to cations, so they compare only between sites with like neighbours, and to about 0.03 electron. In our tests an imbalance of under 0.2 electron followed the gradient poorly.", "At Cr1, Cr2, Cr3, Cr4, Cr5 and Sn, a coarser mesh of k-points may change the gradient by up to a quarter, or by 0.04 × 10²¹ V/m² where it is small.", "Where the asymmetry is near 1, Vzz's sign and axis say little.", "The remaining notes are on the crystal's structure and ground state.", "The magnetic order is undecided, since the lowest states are too close to rank with confidence.", "The ground state's Fermi level lies about 0.7 eV above a gap of about 0.4 eV, with 2 electrons between them for every 28 atoms."]}, "run_times": {"this_property": ["r²SCAN single point with electric field gradients, 2 runs (28 atoms, spin-polarised): 3.3 min (225 k-points) and 3.5 min (96 k-points) on 16 vCPUs (AMD EPYC).", "r²SCAN single point (28 atoms, 240 k-points, spin-polarised): 4.0 min on 16 vCPUs (AMD EPYC).", "Together these used 2.9 vCPU-hours."]}}